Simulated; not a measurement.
{"subject": "Diffusion of one Ir adatom at a B step (with a triangular microfacet), with Sn in every second site of its edge, of Ir(111)", "series": ["Ir adatoms at a B step (with a triangular microfacet) of Ir(111), with a solute in its edge, in which the solute changes"], "substrate": "The cell has Ir₉₄Sn₂ and one adatom, in 10.84 × 12.72 Å at 90°, and is 24.9 Å high. It was cut from the fcc crystal (a = 3.834 Å in r²SCAN+rVV10), with close-packed rows along x, and its lowest 48 atoms are held. The slab is the vicinal (3 3 2) face, whose straight steps have no kinks and lie only five or six rows apart. The added element's arrangement is a chosen model, and wasn't compared with others, such as mixed, clustered or misfitted ones. The clean slab was relaxed in each semilocal method, also from one random shake, which found nothing lower by over 0.02 eV. No other reconstruction was tried, whatever the real face does.", "method": {"r²SCAN+rVV10": "Plane-wave PAW in the DFT code, with a cutoff of 570 eV (the middle of a smooth one), 3 × 3 k-points centred on Γ, Gaussian smearing of 0.15 eV extrapolated to zero, and a dipole correction. Spin is collinear, with a free moment. Each site and saddle is converged to 0.03 eV/Å on DFT's own forces, and each saddle's DFT curvature along its path is negative or nearly zero, unless a doubt says otherwise. Forces had an SCF tolerance of 1e-6 eV an atom, which is looser than the default. Each energy had the default, and the program's search for lower electronic states.", "PBEsol": "Converged in the same way at its own lattice constant (-0.1%), with a cutoff of 420 eV. Its points began at r²SCAN+rVV10's, and it had no search of its own for other sites or paths.", "RPBE": "Converged in the same way at its own lattice constant (+1.4%), with a cutoff of 420 eV. Its points began at r²SCAN+rVV10's, and it had no search of its own for other sites or paths.", "search": "The learned potential PET-MAD-S v1.6.0 and then PET-OMAD-S v1.0.0, corrected to this case's 62 r²SCAN+rVV10 points, proposed the structures. From 22 unlike places it found 10 sites and traced 8 paths between sites, and 6 exchanges with one surface atom, of which DFT followed the lowest if it came within about 0.6 eV of the hops. Every energy here is DFT's, but which sites a saddle joins, and the stability of each point in other directions, rest on that corrected potential.", "left_out": "The energies have no zero-point or thermal part, and no spin–orbit coupling. The cell is neutral, and the surface has no defects but those named."}, "known_errors": ["Against 5 measured barriers along steps, r²SCAN+rVV10's median error is 35% (0.27 eV), and against 10 measured Ehrlich–Schwoebel barriers it is 0.15 eV (120% of their mean size), with 0.68 eV the worst. PBEsol's are 39% and 136%, and RPBE's 30% and 98%. Always guessing the median measured value would err by 18% and 0.05 eV (44%), so both miss our marks. It was noticed afterwards that one measured descent probably counts from a trap at the step's brink. Counted so, r²SCAN+rVV10's median error falls to 0.10 eV (85%), which still misses. Real steps have kinks, at which descent can be easier. On flat faces, mostly of metals, r²SCAN+rVV10's barriers have a median error of 26% against 87 measurements, which misses our mark of 20%.", "Against 26 measured adsorption energies of metal atoms, nearly all on metals, r²SCAN+rVV10's median error is 26% (0.53 eV; always guessing the measured median gives 15%), and it binds too strongly in 21. That misses our mark of 10%.", "A harder search from other starts, begun on another potential, was made for 7 random cases of this sort (1 slower one had not ended, and may do worse). It changed none of 27 barriers by over 0.03 eV, and 1 more had a value in only one of the searches. Rearranged structures are only met by chance, and it met one over 0.1 eV below the usual search's lowest in none of those cases.", "In 4 random cases at steps, one more layer with a finer k-mesh and more vacuum changed barriers by a mean of 0.02 eV (4% of their mean size) and at most 0.05 eV, and adsorption energies by a mean of 0.01 eV (1% or less of their mean size) and at most 0.01 eV. It changed one case's Ehrlich–Schwoebel barriers by more, from +0.09 to -0.06 eV by a hop, and from -0.07 to -0.16 by exchange. Wider terraces weren't tried. "], "meanings": "An adsorption energy is from the clean slab and the free atom, and is negative where the atom binds. The terrace's hop runs along the step, between the first and second rows behind the edge's own. A barrier for descending counts from the lowest site at the brink, or from the terrace's if the brink has none. An Ehrlich–Schwoebel barrier is the descent's saddle less that of the terrace's hop. In an exchange the adatom takes the place of an atom of the edge, and pushes it out to the step's foot. Exchange on the terrace and along the foot isn't covered, though on some (100) faces it is the terrace's easier move.", "doubts": ["Some of these results are doubtful; see the notes after them."], "energies_eV": {"barrier for hopping on the terrace": {"r²SCAN+rVV10": 0.316, "PBEsol": 0.331, "RPBE": 0.304}, "barrier for hopping along the step's foot": {"r²SCAN+rVV10": 0.929, "PBEsol": 0.901, "RPBE": 0.791}, "barrier for descending by a hop": {"r²SCAN+rVV10": 0.928, "PBEsol": 0.99, "RPBE": 0.796}, "Ehrlich–Schwoebel barrier, by a hop": {"r²SCAN+rVV10": 0.628, "PBEsol": 0.586, "RPBE": 0.42}, "barrier for descending by exchange": {"r²SCAN+rVV10": 0.353, "PBEsol": 0.401, "RPBE": 0.392}, "Ehrlich–Schwoebel barrier, by exchange": {"r²SCAN+rVV10": 0.053, "PBEsol": -0.002, "RPBE": 0.016}, "energy at the step's foot, from the terrace": {"r²SCAN+rVV10": -1.093, "RPBE": -0.882}, "adsorption energy at the step's foot": {"r²SCAN+rVV10": -6.407, "PBEsol": -7.148, "RPBE": -5.489}, "adsorption energy in the rearranged structure": {"r²SCAN+rVV10": -7.652}}, "agreement_between_methods": ["The barrier for hopping along the step's foot spans 0.138 eV among these 3 methods, or 16% of their mean size.", "The adsorption energy at the step's foot spans 1.659 eV among these 3 methods, or 26% of their mean size.", "Of descent by a hop and descent by exchange, descent by exchange is lower in r²SCAN+rVV10, PBEsol and RPBE."], "rates_per_second": {"about": "At 25, 100, 250 and 400 °C, for crossing one copy of that saddle from the site that its barrier counts from, by transition-state theory with no tunnelling or recrossing. Every method takes r²SCAN+rVV10's prefactors, which treat the adatom alone, on a held slab, as a quantum harmonic oscillator. The prefactors haven't been checked against measurements, and an error of 0.1 eV in a barrier changes a rate 49-fold at 25 °C and 5.6-fold at 400 °C.", "hopping on the terrace": {"prefactor": "2.2e12, 2.2e12, 2.2e12, 2.2e12 (from vibrations of 2.4, 2.6 and 4.9 THz at the site, and 2.9 and 5.0 THz across the saddle)", "r²SCAN+rVV10": "1.0e7, 1.2e8, 2.0e9, 9.4e9", "PBEsol": "5.6e6, 7.4e7, 1.4e9, 7.2e9", "RPBE": "1.6e7, 1.7e8, 2.6e9, 1.2e10", "fastest_over_slowest": "2.9, 2.3, 1.8, 1.6"}, "hopping along the step's foot": {"prefactor": "2.2e12, 2.2e12, 2.2e12, 2.1e12 (from vibrations of 2.3, 3.2 and 4.6 THz at the site, and 3.6 and 4.3 THz across the saddle)", "r²SCAN+rVV10": "4.3e-4, 6.1e-1, 2.4e3, 2.4e5", "PBEsol": "1.3e-3, 1.5e0, 4.5e3, 3.9e5", "RPBE": "9.2e-2, 4.5e1, 5.2e4, 2.6e6", "fastest_over_slowest": "2.2e2, 73, 21, 11"}, "descending by a hop": {"prefactor": "1.6e12, 1.6e12, 1.6e12, 1.6e12 (from vibrations of 2.1, 2.6 and 5.1 THz at the site, and 3.2 and 5.2 THz across the saddle)", "r²SCAN+rVV10": "3.3e-4, 4.7e-1, 1.9e3, 1.8e5", "PBEsol": "3.0e-5, 6.9e-2, 4.7e2, 6.3e4", "RPBE": "5.7e-2, 2.9e1, 3.5e4, 1.8e6", "fastest_over_slowest": "1.9e3, 4.2e2, 74, 28"}, "descending by exchange": {"prefactor": "2.2e12, 2.2e12, 2.2e12, 2.2e12 (assumed to be that for hopping on the terrace, so these rates may be tenfold off or more)", "r²SCAN+rVV10": "2.4e6, 3.7e7, 8.7e8, 5.0e9", "PBEsol": "3.6e5, 8.4e6, 3.0e8, 2.2e9", "RPBE": "5.2e5, 1.1e7, 3.7e8, 2.5e9", "fastest_over_slowest": "6.5, 4.4, 2.9, 2.3"}}, "sites_and_saddles_in_r²SCAN+rVV10": {"terrace site": {"nearest_neighbours_A": "2 Ir at 2.45, 1 Ir at 2.47", "distance_beyond_the_edge's_row_A": -3.87, "height_over_the_edge's_row_A": 1.89, "most_displaced_atom_of_the_slab": "Ir, by 0.13 Å", "adatom's_Bader_charge_e": -0.06, "adatom's_Hirshfeld_moment_muB": 1.11, "cell's_moment_muB": 3.25, "change_in_the_work_function_eV": -0.34, "atoms_around_the_adatom_A": "Ir 0.00 0.00 0.00; Ir -1.46 -0.45 -1.91; Ir 1.46 -0.48 -1.92; Ir 0.01 1.95 -1.52; Ir 0.00 -2.73 -2.37; Ir 2.70 1.87 -1.58; Ir -2.78 1.85 -1.58; Ir -0.01 0.74 -3.96"}, "saddle on the terrace": {"energy_over_the_terrace_site_eV": 0.316, "nearest_neighbours_A": "2 Ir at 2.41", "distance_beyond_the_edge's_row_A": -3.45, "height_over_the_edge's_row_A": 1.96, "most_displaced_atom_of_the_slab": "Ir, by 0.14 Å", "adatom's_Bader_charge_e": -0.06, "adatom's_Hirshfeld_moment_muB": 1.27, "cell's_moment_muB": 2.46, "change_in_the_work_function_eV": -0.35, "adatom's_rough_share_of_the_motion_along_the_path": 0.93, "atoms_around_the_adatom_A": "Ir 0.00 0.00 0.00; Ir -0.77 -0.88 -2.10; Ir 0.72 1.58 -1.67; Ir 2.02 -0.81 -2.05; Ir -2.06 1.43 -1.66; Ir 3.37 1.48 -1.72; Ir 0.68 -3.12 -2.52; Sn -0.69 3.92 -0.99; Ir -3.44 -0.81 -2.11; Ir 0.67 0.35 -4.11"}, "site at the brink": {"energy_over_the_terrace_site_eV": 0.016, "nearest_neighbours_A": "2 Ir at 2.45, 1 Ir at 2.55", "distance_beyond_the_edge's_row_A": -1.7, "height_over_the_edge's_row_A": 1.98, "most_displaced_atom_of_the_slab": "Ir, by 0.10 Å", "adatom's_Bader_charge_e": -0.1, "adatom's_Hirshfeld_moment_muB": 0.63, "cell's_moment_muB": 0.44, "change_in_the_work_function_eV": -0.37, "atoms_around_the_adatom_A": "Ir 0.00 0.00 0.00; Ir -1.40 -0.28 -1.99; Ir 1.40 -0.28 -1.99; Ir 0.00 1.98 -1.62; Ir 0.00 -2.55 -2.43; Sn -2.74 2.19 -1.34; Sn 2.74 2.19 -1.34; Ir 0.00 0.97 -4.04"}, "saddle of the descent by a hop": {"energy_over_the_terrace_site_eV": 0.944, "nearest_neighbours_A": "1 Ir at 2.30, 1 Sn at 2.51", "distance_beyond_the_edge's_row_A": 0.76, "height_over_the_edge's_row_A": 1.91, "most_displaced_atom_of_the_slab": "Sn, by 0.22 Å", "adatom's_Bader_charge_e": -0.32, "adatom's_Hirshfeld_moment_muB": 0.56, "cell's_moment_muB": 0.23, "change_in_the_work_function_eV": -0.24, "adatom's_rough_share_of_the_motion_along_the_path": 0.98, "atoms_around_the_adatom_A": "Ir 0.00 0.00 0.00; Ir 1.10 -0.41 -1.98; Sn -1.87 -0.31 -1.65; Ir -0.26 -2.70 -2.40; Ir -0.28 0.86 -3.92; Sn 3.75 -0.33 -1.65"}, "saddle of the descent by exchange": {"energy_over_the_terrace_site_eV": 0.369, "nearest_neighbours_A": "2 Ir at 2.42, 1 Ir at 2.43", "distance_beyond_the_edge's_row_A": -1.25, "height_over_the_edge's_row_A": 1.64, "most_displaced_atom_of_the_slab": "Ir, by 0.53 Å", "adatom's_Bader_charge_e": -0.13, "adatom's_Hirshfeld_moment_muB": 0.9, "cell's_moment_muB": 1.72, "change_in_the_work_function_eV": -0.19, "adatom's_rough_share_of_the_motion_along_the_path": 0.44, "atoms_around_the_adatom_A": "Ir 0.00 0.00 0.00; Ir 1.47 -0.85 -1.73; Ir -1.47 -0.85 -1.73; Ir 0.00 2.04 -1.32; Sn -2.73 1.67 -1.09; Sn 2.73 1.67 -1.09; Ir 0.00 0.47 -3.68; Ir 0.00 -3.07 -2.18"}, "site at the step's foot": {"energy_over_the_terrace_site_eV": -1.093, "nearest_neighbours_A": "1 Ir at 2.50, 2 Ir at 2.54, 1 Ir at 2.74, 1 Sn at 2.76", "distance_beyond_the_edge's_row_A": 2.3, "height_over_the_edge's_row_A": -0.06, "most_displaced_atom_of_the_slab": "Sn, by 0.19 Å", "adatom's_Bader_charge_e": -0.19, "adatom's_Hirshfeld_moment_muB": 0.11, "cell's_moment_muB": 1.15, "change_in_the_work_function_eV": -0.08}, "saddle along the step's foot": {"energy_over_the_terrace_site_eV": -0.164, "nearest_neighbours_A": "1 Ir at 2.39, 1 Ir at 2.42", "distance_beyond_the_edge's_row_A": 2.36, "height_over_the_edge's_row_A": 0.01, "most_displaced_atom_of_the_slab": "Ir, by 0.07 Å", "adatom's_Bader_charge_e": -0.07, "adatom's_Hirshfeld_moment_muB": 1.08, "cell's_moment_muB": 1.69, "change_in_the_work_function_eV": -0.08, "adatom's_rough_share_of_the_motion_along_the_path": 0.95, "atoms_around_the_adatom_A": "Ir 0.00 0.00 0.00; Ir 0.00 1.32 -2.00; Ir 0.00 -2.39 -0.39; Ir -1.36 -1.05 -2.32; Ir 1.36 -1.05 -2.32; Sn -2.73 -2.27 -0.05; Sn 2.73 -2.27 -0.05; Ir -2.73 1.26 -2.01; Ir 2.73 1.26 -2.01; Ir -1.36 3.56 -1.61; Ir 1.36 3.56 -1.61"}, "rearranged structure": {"energy_over_the_terrace_site_eV": -2.338, "nearest_neighbours_A": "1 Ir at 2.60, 2 Ir at 2.64, 1 Ir at 2.65, 1 Ir at 2.67, 1 Ir at 2.70, 1 Ir at 2.71, 1 Sn at 2.82", "distance_beyond_the_edge's_row_A": -0.03, "height_over_the_edge's_row_A": -0.01, "most_displaced_atom_of_the_slab": "Sn, by 2.68 Å, with its neighbours 1 Ir at 2.74, 2 Ir at 2.78, 1 Ir at 2.79, 1 Ir at 2.82 Å", "adatom's_Bader_charge_e": -0.18, "adatom's_Hirshfeld_moment_muB": 0.0, "change_in_the_work_function_eV": -0.01, "atoms_around_the_adatom_A": "Ir 0.00 0.00 0.00; Ir 0.02 -1.05 -2.38; Ir -2.64 0.00 0.01; Ir 1.38 -2.23 -0.36; Ir -1.35 -2.25 -0.37; Ir -1.37 1.32 -1.87; Ir 2.70 0.01 0.03; Ir 1.38 1.28 -1.94; Sn 1.38 2.40 0.57; Ir -2.71 -1.04 -2.36; Ir 2.74 -1.03 -2.36; Ir 0.00 3.61 -1.53"}}, "clean_surface": {"work_function_eV": {"r²SCAN+rVV10": 5.22, "PBEsol": 5.18, "RPBE": 4.93}}, "free_atom": {"moment_muB": {"r²SCAN+rVV10": 3.0, "PBEsol": 3.0, "RPBE": 3.0}}, "notes_on_the_results": {"doubts": ["The search in r²SCAN+rVV10 ended with a site or path that DFT hadn't converged and that might change a barrier.", "The search met a structure in which the atom has gone beneath the surface, or displaced or reacted with its atoms, and which is 1.25 eV lower in r²SCAN+rVV10. So any barriers are those of a metastable adatom, and the barrier to that structure, which wasn't calculated, may be lower."]}, "run_times": ["r²SCAN+rVV10 relaxation of a bulk metal in the DFT code (1 atoms): 12 s on 8 vCPUs (AMD EPYC).", "r²SCAN+rVV10 relaxation of a clean slab (96 atoms): 5,839 s on 16 vCPUs (Intel Xeon).", "search for sites and paths on the learned potential PET-MAD-S v1.6.0 (97 atoms): 689 s on 8 vCPUs (Intel Xeon).", "r²SCAN+rVV10 single points that steer the search in the DFT code, 12 runs (97 atoms): 269 to 1,762 s each on 16 vCPUs (AMD EPYC, Intel Xeon).", "search for sites and paths on the learned potential PET-OMAD-S v1.0.0, corrected to the DFT points so far, 6 runs (97 atoms): 253 to 430 s each on 8 vCPUs (AMD EPYC).", "r²SCAN+rVV10 points that settle a minimum, and its search for lower states, in the DFT code, 3 runs (97 atoms): 1,650 to 3,401 s each on 16 vCPUs (AMD EPYC, Intel Xeon).", "r²SCAN+rVV10 points that settle a saddle, and its search for lower states, in the DFT code, 7 runs (97 atoms): 88 to 497 s each on one H100.", "r²SCAN+rVV10 points that settle a minimum, and its search for lower states, in the DFT code (97 atoms): 104 s on one H100.", "r²SCAN+rVV10 single points that steer the search in the DFT code (97 atoms): 27 s on one H100.", "r²SCAN+rVV10 single point of a clean slab, with the search for lower states, in the DFT code (96 atoms): 3,618 s on 16 vCPUs (Intel Xeon).", "r²SCAN+rVV10 states of a free atom in the DFT code (1 atoms): 242 s on 8 vCPUs (AMD EPYC).", "r²SCAN+rVV10 single points for the adatom's vibrations in the DFT code, 3 runs (97 atoms): 2,627 to 3,882 s each on 16 vCPUs (AMD EPYC 9755, Intel Xeon 6975P-C).", "r²SCAN+rVV10 single points for the adatom's vibrations in the DFT code, 3 runs (97 atoms): 72 to 76 s each on one H100.", "PBEsol relaxation of a bulk metal in the DFT code (1 atoms): 8 s on 8 vCPUs (AMD EPYC).", "PBEsol relaxation of a clean slab, 2 runs (96 atoms): 186 to 1,255 s each on 16 vCPUs (Intel Xeon).", "PBEsol single point of a clean slab, with the search for lower states, in the DFT code (96 atoms): 394 s on 16 vCPUs (AMD EPYC).", "PBEsol states of a free atom in the DFT code (1 atoms): 30 s on 8 vCPUs (AMD EPYC).", "PBEsol points that settle a minimum, and its search for lower states, in the DFT code, 3 runs (97 atoms): 506 to 1,064 s each on 16 vCPUs (AMD EPYC, Intel Xeon).", "PBEsol points that settle a saddle, and its search for lower states, in the DFT code, 5 runs (97 atoms): 47 to 111 s each on one H100.", "RPBE relaxation of a bulk metal in the DFT code (1 atoms): 9 s on 8 vCPUs (AMD EPYC).", "RPBE relaxation of a clean slab, 2 runs (96 atoms): 151 to 958 s each on 16 vCPUs (AMD EPYC 9755, Intel Xeon).", "RPBE single point of a clean slab, with the search for lower states, in the DFT code (96 atoms): 1,499 s on 16 vCPUs (Intel Xeon).", "RPBE states of a free atom in the DFT code (1 atoms): 49 s on 8 vCPUs (AMD EPYC).", "RPBE points that settle a minimum, and its search for lower states, in the DFT code, 3 runs (97 atoms): 1,250 to 1,641 s each on 16 vCPUs (AMD EPYC, Intel Xeon, Intel Xeon Platinum 8488C).", "RPBE points that settle a saddle, and its search for lower states, in the DFT code, 5 runs (97 atoms): 41 to 65 s each on one H100."]}